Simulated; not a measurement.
{"formula": "Fr4RhO4", "space_group": "C2/m", "property": "refractive index and optical absorption", "method": {"name": "r²SCAN+rVV10 by independent particles, moved to HSE06's gap, without excitons, local fields, phonons or spin–orbit coupling", "program": "dft", "known_error": "We have no test on magnets, and in our tests on 54 other crystals with direct gaps over 1.2 eV, it missed the refractive index measured below the gap by 3% on average."}, "notes": ["Spin–orbit coupling, which is left out, may change the gap and this spectrum.", "The onsets share the error of HSE06's gap. In our one test on a magnet of a 4d or 5d metal HSE06's gap was about 2 eV wider than the measured one, and in 44 magnetic insulators of 3d metals it missed by 0.7 eV on average.", "The remaining notes are on the crystal's structure and ground state.", "Nearly all the compounds of Fr from which the hull is built are copies of like elements' compounds, so a missing competing phase is likelier than usual.", "Without a U, the gap in r²SCAN+rVV10 of a compound with moments on an open d shell can be several times too narrow.", "The magnetic orders were compared without spin–orbit coupling, which is strong on Rh, and can change which is lowest.", "r²SCAN+rVV10 can choose the wrong magnetic order, or give one to a crystal that really has none."], "caution": "Some of these results are doubtful; see the notes after them.", "values": {"refractive_index_at_long_wavelengths": 2.08, "electronic_permittivity": 4.34, "refractive_index_at_589_nm": 2.23, "refractive_index_at_589_nm_by_polarisation": {"at 34° from a": 1.96, "along b": 2.34, "at 53° from c": 2.36}, "birefringence_at_long_wavelengths": 0.286, "birefringence_at_589_nm": 0.403, "abbe_number": null, "onset_of_direct_absorption_at_1_per_μm_eV": 2.49, "onset_above_band_gap_eV": 0.08, "onset_of_direct_absorption_at_10_per_μm_eV": 3.23, "direct_absorption_at_589_nm_per_μm": 0, "efficiency_of_an_ideal_solar_cell_0.5_μm_thick_by_direct_absorption_percent": 10.2}, "structure": {"cell": {"a": 10.601, "b": 6.759, "c": 6.755, "beta": 109.21}, "sites": [["Fr", "4i", 0.1892, 0, 0.5875], ["Fr", "4i", 0.3885, 0, 0.1666], ["Rh", "2a", 0, 0, 0], ["O", "8j", 0.1091, 0.2003, 0.1746]], "relaxed_in": "r²SCAN+rVV10", "starting_structure": "a guess, made by putting other elements into another crystal's structure, with its cell estimated from like compounds, by learned potentials and a fit to DFT's volumes"}, "ground_state": {"method": "r²SCAN+rVV10", "program": "dft", "energy_above_hull_meV_per_atom": 0, "magnetic_order": "antiferromagnetic"}, "notes_on_the_results": {"notes": ["Every transition is moved up by 1.28 eV, which makes the least direct gap 2.47 eV, as in HSE06. The band gap in HSE06 is 2.42 eV, and without phonons nothing is absorbed between the two.", "The transition across r²SCAN+rVV10's least direct gap is forbidden or nearly so: its Kane energy 2|p|²/m is under 0.01 eV. No transition at that point up to 3.0 eV higher has a mean Kane energy of 1 eV.", "The polarisations' onsets lie close together: their spread, from where one reaches 1 per μm to where all do, is 0.01 eV.", "Up to 9 eV, the mean ε₂, smoothed by 0.1 eV, has 5 peaks, of which the lowest in energy and the most prominent are 0.60 at 2.6 eV, 6.3 at 3.6 eV, 1.4 at 4.9 eV and 3.7 at 7.0 eV.", "The mean index rises by 0.2640 from 656 to 486 nm, for an Abbe number of 4.7, which doesn't count, since the crystal absorbs at or near those wavelengths.", "Sunlight (AM1.5G) offers 7.3 mA/cm² above the band gap of 2.42 eV, of which a film 500 nm thick on a mirror, with no reflection at its front, absorbs 5.3 by direct transitions. With only the radiative loss of a perfect absorber with that gap, a film's efficiency would be 10.2%. That is as uncertain as the absorption near the edge.", "The shift exceeds the gap that it corrects, so the strength of the absorption near the edge is uncertain. Where that absorption is strong, the index is uncertain too, even at long wavelengths. In a magnet one shift for all transitions is crude, and those within an ion's own shell, which colour many such crystals, are missing."]}, "run_times": {"this_property": ["HSE06 single point with band energies (18 atoms, 12 k-points, bands at 4 k-points, spin-polarised): 39 s on 32 vCPUs (Intel Xeon).", "r²SCAN+rVV10 single point with independent-particle optics, 2 runs (18 atoms, 90 k-points, spin-polarised): 65 s (1 k-point for the optics, 38 empty bands) and 32 min (93 empty bands, k·p interpolation between the k-points) on 16 vCPUs (Intel Xeon).", "Together these used 9.2 vCPU-hours."]}}